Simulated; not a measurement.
{"material": "amorphous SiO₂/largely crystalline HfO₂ with an oxide layer of 50% Al and 50% Mg, at 3.6×10¹⁴ cations/cm²", "family": "thinner and thicker dipole layers between amorphous silica and largely crystalline hafnia", "design": {"dopant": "Mg", "codopant": "Al", "share": 50, "cations": 4}, "added_cations_1e14_per_cm2": {"Al": 1.81, "Mg": 1.81}, "method": "Learned potentials made this structure. NEP89 quenched the two films, and PET-MAD relaxed them, and then, with every mass set to 25 u, melted the middle of the stack at 5000 K, held it at 3200 K for 4.5 ps, cooled it to 1400 K in 9 ps and then to 100 K, and relaxed it. r²SCAN at 500 eV (PAW, Γ point, dipole correction) then relaxed it for up to 12 steps, towards 0.12 eV/Å. Atoms tagged 0 stayed where the potentials put them, and those tagged 2 moved as one body. The undoped stacks' and crystalline oxides' values were calculated beforehand in the DFT code, with the same PAW files. A threshold shift is the vacuum step of a blank, which is the same stack with a layer of HfO₂, less this stack's. The blank's layer has as many cations as this one. What HSE06 adds to the blank is taken from a blank with eight. No cell was tested for whether bonds still join the silica to the hafnia.", "check_against_measurements": "At this dose the method failed its check. With La, Al and Y, mean shifts from the blank were 0.165 V off, where predicting no shift gives 0.166, though the three came out in the measured order. From the stack with no layer, which wasn't the check's zero, they were 0.05 V off. The measured values were interpolated or scaled from other doses, and the other elements and quantities are unchecked at this one. Measured with Al alone, in other stacks: +40 mV for each 10¹⁴/cm² (Suarez-Segovia et al., IEEE Electron Device Letters), and +0.12 V for 0.56 nm of its oxide (Zheng et al., IEEE Transactions on Electron Devices, 2022). Measured with Mg alone, in other stacks: −0.2 V (Ritzenthaler et al., ICICDT 2015) and −0.5 V (Sato et al., VLSI Symposium 2008), both at unknown doses.", "limits": "There is no silicon channel, gate metal or fixed charge, and the layer was put at the interface by hand. The potentials have no explicit long-range electrostatics. PET-MAD's energies favour large dipoles more than r²SCAN's do, so it probably exaggerates differences between layers. The slab's free faces can set its gap. The melt's height is fixed by an assumed volume for each oxide, which the added thickness mostly repeats.", "note": "This is one small glass. Its step scatters from glass to glass by 0.6 to 1.2 V, depending on the layer, so only the mean of many is a prediction. A state's shares are as the DFT code divides it among the atoms, and another division would give other shares.", "zero_of_the_shifts": "The blank only adds HfO₂ to HfO₂, which should shift nothing, yet its vacuum step lies 0.21 ± 0.05 V from that of the stack with no layer, for an unknown cause. So the zero of these shifts is unsure by about that much, and those from the blank were mostly more negative than the measured ones. This layer's mean shift is negative from the blank and positive from the stack with no layer, so the calculation doesn't show which way it moves a threshold.", "threshold_shift_of_all_cells_V": {"mean": -0.054, "standard_error": 0.075, "cells": 126, "mean_from_the_stack_with_no_layer": 0.156}, "r2SCAN": {"vacuum_step_hafnia_less_silica_eV": -2.171, "slab_gap_eV": 4.468, "highest_filled_state_shares": {"Si": 0.0, "O": 0.95, "Hf": 0.04, "Mg": 0.0, "Al": 0.0}, "lowest_empty_state_shares": {"Si": 0.0, "O": 0.39, "Hf": 0.61, "Mg": 0.0, "Al": 0.0}, "threshold_shift_V": -0.044, "largest_force_left_eV_per_angstrom": 0.055, "dopants": {"Al": {"effective_coordination_number": 3.89, "oxygen_bond_angstrom": 1.764, "share_of_its_oxygens_on_Si": 0.75, "share_of_its_oxygens_on_Hf": 0.62}, "Mg": {"effective_coordination_number": 4.99, "oxygen_bond_angstrom": 2.076, "share_of_its_oxygens_on_Si": 0.27, "share_of_its_oxygens_on_Hf": 1.0}}, "Si_O_Si_bridges": 38, "oxygens_on_one_Si": 22, "O_O_bonds": 0}, "structure_from_the_learned_potentials": {"cell_angstrom": [10.5, 10.5, 27.0], "elements": "Si O Si Si Si O O Si O O Si O O O O O Si O Si O O O O Si O Si Si O O O O Si O O O Si Si Si O O O Si Si Si Si O Si O O O O O O Si O O Si O O O O O O O O O Si O O Si O O Hf Hf O O O O Hf O Hf O O O O O O O Hf O O O O Hf Hf O O O Hf Hf O O Hf Hf O O O Hf O O O O O O O Hf Hf O Hf O O O O O O O O Hf O Hf O Hf Hf O O Hf O Hf O Hf O Hf Hf O Mg O O Mg O Al O Al O", "tags": "000101000001100001110101011000110100001110110110101011000011010011101011212221211122111211212222122122212211221122212211112211121211211221221111111111111", "positions_angstrom": [[4.517, 4.554, 6.012], [3.075, 4.313, 6.705], [4.161, 9.939, 6.029], [5.401, 9.96, 10.933], [8.043, 7.101, 6.095], [1.708, 6.326, 13.173], [4.951, 3.144, 5.355], [3.866, 0.668, 8.51], [1.1, 3.578, 8.372], [8.564, 9.489, 8.46], [5.426, 1.963, 6.372], [9.477, 9.769, 10.962], [0.505, 0.419, 12.75], [9.339, 2.092, 8.1], [1.422, 2.11, 6.265], [8.844, 5.83, 5.498], [1.598, 0.598, 6.845], [5.406, 5.898, 11.875], [1.731, 7.048, 11.691], [6.865, 9.879, 10.238], [9.036, 8.365, 6.157], [2.185, 3.385, 14.021], [6.899, 2.22, 6.938], [4.03, 4.091, 17.199], [2.257, 0.732, 8.324], [3.58, 2.744, 14.601], [8.292, 9.193, 10.006], [7.51, 6.721, 7.592], [4.508, 1.939, 7.726], [8.569, 0.456, 6.203], [0.275, 6.634, 11.051], [9.214, 6.803, 11.535], [5.689, 4.797, 7.119], [4.151, 5.626, 17.803], [2.621, 10.382, 5.81], [6.006, 6.187, 7.891], [9.541, 4.578, 6.214], [8.461, 1.982, 6.719], [3.047, 6.61, 10.844], [4.391, 0.407, 10.024], [8.328, 7.622, 10.443], [9.264, 9.726, 6.993], [1.438, 9.644, 13.263], [4.706, 6.806, 10.762], [1.624, 3.633, 6.819], [1.676, 8.642, 12.006], [9.492, 0.4, 12.107], [5.227, 0.574, 5.557], [5.46, 6.255, 9.409], [0.638, 4.596, 5.954], [9.92, 3.498, 12.878], [5.017, 7.252, 7.17], [5.64, 0.157, 12.368], [5.767, 6.983, 14.903], [9.304, 4.631, 7.847], [4.519, 5.859, 5.021], [5.155, 7.275, 5.544], [0.322, 10.137, 7.038], [4.877, 8.414, 10.984], [4.069, 4.118, 15.47], [6.736, 7.377, 5.16], [7.472, 1.65, 17.861], [4.384, 8.617, 5.122], [4.37, 9.854, 7.668], [9.246, 7.503, 13.042], [9.595, 3.731, 10.246], [8.872, 3.335, 11.675], [8.979, 3.137, 5.697], [5.798, 0.704, 15.456], [10.008, 3.449, 8.732], [9.115, 10.163, 16.042], [8.405, 5.409, 11.762], [3.764, 2.918, 20.459], [2.152, 6.486, 17.91], [9.007, 1.507, 19.974], [3.766, 1.545, 21.933], [2.017, 4.036, 20.157], [5.002, 8.287, 16.028], [0.265, 2.921, 20.454], [0.036, 2.745, 18.315], [5.538, 1.56, 17.486], [0.311, 0.124, 17.938], [5.512, 1.507, 19.973], [3.762, 6.805, 21.904], [0.427, 8.931, 14.392], [0.27, 7.979, 18.222], [7.337, 7.812, 18.287], [2.019, 9.292, 20.145], [5.397, 7.336, 17.803], [4.317, 0.065, 17.711], [7.264, 4.366, 21.978], [2.851, 9.995, 13.93], [3.761, 4.363, 21.979], [0.267, 8.175, 20.425], [5.512, 5.514, 21.543], [9.013, 4.032, 20.162], [7.513, 2.729, 14.866], [3.77, 9.601, 21.963], [9.017, 0.251, 21.551], [6.441, 1.512, 13.624], [5.512, 4.033, 20.167], [0.266, 4.366, 21.972], [7.267, 8.172, 20.429], [0.385, 9.133, 16.546], [0.264, 6.805, 21.897], [5.51, 6.76, 19.951], [9.385, 7.531, 15.938], [9.064, 6.739, 17.812], [5.522, 9.29, 20.148], [2.017, 6.765, 19.947], [0.409, 4.932, 15.012], [3.826, 2.825, 18.235], [7.262, 1.547, 21.935], [0.268, 9.603, 21.963], [0.266, 1.546, 21.924], [9.378, 1.315, 17.325], [3.768, 8.173, 20.427], [7.262, 6.806, 21.906], [3.953, 10.064, 15.635], [1.793, 7.003, 15.99], [6.291, 6.258, 16.341], [10.296, 2.45, 15.725], [9.008, 6.762, 19.948], [7.271, 9.602, 21.968], [8.386, 0.061, 13.312], [2.27, 4.528, 16.952], [5.728, 3.646, 17.087], [2.016, 5.514, 21.536], [8.708, 4.879, 16.928], [7.262, 2.919, 20.46], [2.231, 9.725, 16.575], [7.114, 4.35, 15.796], [9.014, 5.513, 21.538], [3.386, 1.63, 15.714], [4.281, 6.553, 14.392], [5.519, 0.251, 21.552], [2.02, 1.509, 19.972], [8.544, 8.895, 14.443], [9.017, 9.29, 20.146], [2.02, 0.251, 21.549], [6.685, 5.51, 14.164], [0.235, 4.116, 16.939], [2.624, 5.571, 14.781], [3.559, 7.975, 18.369], [0.088, 6.8, 14.387], [8.925, 1.699, 11.418], [4.748, 2.547, 13.534], [2.327, 0.307, 18.296], [6.775, 8.117, 14.299], [6.783, 5.054, 12.439], [0.277, 5.605, 18.239], [0.383, 3.302, 14.229], [7.242, 3.328, 12.186]]}, "structure_after_r2SCAN": {"cell_angstrom": [10.5, 10.5, 27.0], "elements": "Si O Si Si Si O O Si O O Si O O O O O Si O Si O O O O Si O Si Si O O O O Si O O O Si Si Si O O O Si Si Si Si O Si O O O O O O Si O O Si O O O O O O O O O Si O O Si O O Hf Hf O O O O Hf O Hf O O O O O O O Hf O O O O Hf Hf O O O Hf Hf O O Hf Hf O O O Hf O O O O O O O Hf Hf O Hf O O O O O O O O Hf O Hf O Hf Hf O O Hf O Hf O Hf O Hf Hf O Mg O O Mg O Al O Al O", "tags": "000101000001100001110101011000110100001110110110101011000011010011101011212221211122111211212222122122212211221122212211112211121211211221221111111111111", "positions_angstrom": [[4.517, 4.554, 6.012], [3.075, 4.313, 6.705], [4.161, 9.939, 6.029], [5.444, 9.979, 10.931], [8.043, 7.101, 6.095], [1.831, 6.366, 13.111], [4.951, 3.144, 5.355], [3.866, 0.668, 8.51], [1.1, 3.578, 8.372], [8.564, 9.489, 8.46], [5.426, 1.963, 6.372], [9.55, 9.807, 10.915], [0.628, 0.456, 12.678], [9.339, 2.092, 8.1], [1.422, 2.11, 6.265], [8.844, 5.83, 5.498], [1.598, 0.598, 6.845], [5.454, 5.912, 11.861], [1.808, 7.079, 11.628], [6.917, 9.908, 10.26], [9.036, 8.365, 6.157], [2.322, 3.397, 13.936], [6.899, 2.22, 6.938], [4.211, 4.129, 17.107], [2.257, 0.732, 8.324], [3.719, 2.766, 14.514], [8.335, 9.215, 10.009], [7.51, 6.721, 7.592], [4.508, 1.939, 7.726], [8.569, 0.456, 6.203], [0.351, 6.659, 10.998], [9.303, 6.83, 11.517], [5.689, 4.797, 7.119], [4.341, 5.668, 17.707], [2.621, 10.382, 5.81], [6.006, 6.187, 7.891], [9.541, 4.578, 6.214], [8.461, 1.982, 6.719], [3.107, 6.633, 10.772], [4.421, 0.409, 10.022], [8.381, 7.653, 10.464], [9.264, 9.726, 6.993], [1.566, 9.688, 13.189], [4.759, 6.83, 10.751], [1.624, 3.633, 6.819], [1.773, 8.675, 11.935], [9.604, 0.425, 12.066], [5.227, 0.574, 5.557], [5.507, 6.264, 9.413], [0.638, 4.596, 5.954], [10.001, 3.548, 12.866], [5.017, 7.252, 7.17], [5.709, 0.17, 12.368], [5.922, 7.013, 14.839], [9.304, 4.631, 7.847], [4.519, 5.859, 5.021], [5.155, 7.275, 5.544], [0.322, 10.137, 7.038], [4.934, 8.431, 10.997], [4.217, 4.137, 15.379], [6.736, 7.377, 5.16], [7.665, 1.736, 17.808], [4.384, 8.617, 5.122], [4.37, 9.854, 7.668], [9.398, 7.526, 13.017], [9.638, 3.758, 10.242], [8.95, 3.368, 11.67], [8.979, 3.137, 5.697], [5.969, 0.749, 15.383], [10.008, 3.449, 8.732], [9.281, 10.194, 16.007], [8.49, 5.441, 11.746], [3.977, 2.927, 20.376], [2.351, 6.527, 17.82], [9.22, 1.516, 19.891], [3.979, 1.554, 21.85], [2.23, 4.045, 20.074], [5.183, 8.326, 15.949], [0.478, 2.93, 20.371], [0.245, 2.762, 18.243], [5.735, 1.601, 17.395], [0.529, 0.16, 17.859], [5.726, 1.516, 19.89], [3.975, 6.814, 21.821], [0.58, 8.979, 14.332], [0.47, 8.009, 18.15], [7.544, 7.836, 18.215], [2.232, 9.301, 20.062], [5.597, 7.384, 17.721], [4.511, 0.108, 17.612], [7.478, 4.375, 21.895], [2.984, 10.046, 13.842], [3.974, 4.372, 21.896], [0.481, 8.185, 20.342], [5.726, 5.523, 21.46], [9.226, 4.042, 20.079], [7.665, 2.77, 14.792], [3.983, 9.611, 21.88], [9.23, 0.26, 21.468], [6.586, 1.551, 13.544], [5.725, 4.043, 20.084], [0.48, 4.375, 21.889], [7.48, 8.181, 20.346], [0.577, 9.172, 16.478], [0.477, 6.814, 21.814], [5.723, 6.77, 19.868], [9.566, 7.571, 15.884], [9.27, 6.764, 17.743], [5.735, 9.299, 20.065], [2.23, 6.774, 19.864], [0.57, 4.951, 14.956], [4.02, 2.864, 18.15], [7.475, 1.557, 21.852], [0.482, 9.612, 21.88], [0.48, 1.556, 21.841], [9.572, 1.336, 17.267], [3.982, 8.182, 20.344], [7.475, 6.815, 21.823], [4.124, 10.1, 15.532], [1.939, 7.027, 15.906], [6.47, 6.294, 16.272], [10.462, 2.467, 15.667], [9.222, 6.771, 19.865], [7.484, 9.612, 21.886], [8.521, 0.07, 13.281], [2.456, 4.564, 16.882], [5.901, 3.685, 16.978], [2.229, 5.523, 21.453], [8.895, 4.917, 16.866], [7.475, 2.928, 20.377], [2.437, 9.716, 16.498], [7.303, 4.394, 15.719], [9.227, 5.522, 21.455], [3.537, 1.654, 15.634], [4.425, 6.592, 14.35], [5.733, 0.26, 21.469], [2.233, 1.518, 19.889], [8.696, 8.916, 14.41], [9.23, 9.3, 20.063], [2.233, 0.26, 21.466], [6.809, 5.539, 14.099], [0.421, 4.145, 16.884], [2.775, 5.595, 14.694], [3.76, 8.007, 18.292], [0.257, 6.836, 14.358], [8.999, 1.731, 11.428], [4.894, 2.578, 13.458], [2.535, 0.342, 18.194], [6.936, 8.134, 14.22], [6.857, 5.086, 12.38], [0.48, 5.636, 18.165], [0.524, 3.328, 14.168], [7.315, 3.361, 12.141]]}, "run_times": ["melt and quench of 2 cells with the learned potential PET-MAD, 64 runs (153 atoms): 1,910 to 5,342 s each on 4 vCPUs (AMD EPYC, Intel Xeon).", "r²SCAN relaxation, 128 runs (153 atoms): 105 to 599 s each on 16 vCPUs (AMD EPYC, Intel Xeon).", "HSE06 single point, 3 runs (153 atoms): 315 to 392 s each on 16 vCPUs (AMD EPYC)."]}